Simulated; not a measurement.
{"formula": "ScPd2Si3", "space_group": "C2/m", "property": "Bader charges", "method": {"name": "r²SCAN, with Bader's analysis of the density", "program": "our DFT code", "known_error": "In our tests on over 100 crystals, our DFT code's and VASP's mean charges of an element differed by 0.01 e in the median, and by about 0.3 e at most, in perchlorates, where our DFT code's match a calculation with all the electrons."}, "notes": ["Sites are numbered by element in the order of the structure's list, and are given only where an element's atoms differ by 0.05 e or more.", "A Bader charge is not an oxidation state: in a salt it's usually smaller, and in an alloy it also counts how the atoms share the space.", "Our own script averages the atoms' charges, and gives any maximum of the density on a bond between two like atoms of a non-metal or metalloid to those atoms.", "Electrons between the atoms, as in an electride, count as an atom's unless the density has a maximum there."], "structure": {"cell": {"a": 5.621, "b": 5.647, "c": 12.664, "beta": 102.92}, "sites": [["Sc", "4i", 0.1519, 0, 0.7949], ["Pd", "4g", 0, 0.2507, 0], ["Pd", "4i", 0.4175, 0, 0.3036], ["Si", "4i", 0.307, 0, 0.1145], ["Si", "8j", 0.1759, 0.2171, 0.4067]], "relaxed_in": "r²SCAN", "starting_structure": "a calculated one from the Alexandria database"}, "values": {"mean_charges_e": {"Sc": 1.64, "Pd": -1.2, "Si": 0.25}, "charges_of_unlike_sites_e": {"Pd1": -0.83, "Pd2": -1.57}, "mean_basin_volumes_Å3": {"Sc": 11.7, "Pd": 20.2, "Si": 15.3}}, "ground_state": {"method": "r²SCAN", "program": "our DFT code", "energy_above_hull_meV_per_atom": 71, "magnetic_order": "none"}, "run_times": {"this_property": ["Our DFT code, r²SCAN single point with Bader charges (12 atoms, 540 k-points): 23 s on 16 vCPUs (Intel Xeon)."]}}